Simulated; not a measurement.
{"formula": "GaSnBrCl4", "space_group": "C2/m", "property": "relaxed structure and formation energy", "method": {"name": "r²SCAN+rVV10", "program": "dft", "known_error": "On layered crystals in our tests, it missed measured formation enthalpies by 0.08 eV per atom and volumes by 1.9% on average. Its competing phases and elements may have used any of our builds. Put on one zero, their energies agreed within 0.13 meV per atom in nine of ten, but about one magnetic run in fifty ended in another state."}, "notes": ["A learned potential took the relaxation's first steps, and DFT finished it. No distortion of lower symmetry was looked for, except any that an order of spins or orbitals brings, so the crystal may be unstable against one.", "The values with spin–orbit coupling rest on a further run, with no atom moved. All the others leave it out.", "The hull is built from a list of measured and predicted phases of these elements, in the same method. Most of those were relaxed by a learned potential and then loosely by DFT, which in a few left the potential's cell as it was.", "A label such as Cl1 counts that element's sites, in the structure's order.", "Our list of phases has no other structure of this formula, so none was compared.", "The gap of a halide in r²SCAN+rVV10 is typically 25 to 35% too narrow, by our tests."], "values": {"formation_energy_eV_per_atom": -1.209, "energy_above_hull_meV_per_atom": 32, "cohesive_energy_eV_per_atom": 3.1, "band_gap_eV": 3.34, "gap_is_direct": false, "least_direct_gap_eV": 3.4, "density_g_per_cm3": 2.99, "volume_Å3_per_atom": 32.59, "magnetic_order": "none", "formation_energy_with_spin_orbit_eV_per_atom": -1.205, "band_gap_with_spin_orbit_eV": 3.3, "least_direct_gap_with_spin_orbit_eV": 3.36, "dimensions_of_bonding": 2, "is_polar": false, "nearest_neighbours_Å": {"Ga–Cl": 2.17, "Sn–Br": 2.72}, "neighbours": {"Ga": "4 Cl (1 at 2.17, 1 at 2.19 and 2 at 2.20 Å) [GaCl₄ tetrahedron, angles 100 to 114°]", "Sn": "2 Br at 2.72 and 2.83 Å and 4 Cl (2 at 2.87, 1 at 2.99 and 1 at 3.30 Å) [1 more Cl at 3.57 Å]", "Br": "2 Sn at 2.72 and 2.83 Å (96° apart)", "Cl1": "1 Ga at 2.19 Å and 1 Sn at 2.99 Å (Ga–Cl–Sn 104°)", "Cl2": "1 Ga at 2.17 Å and 1 Sn at 3.30 Å (Ga–Cl–Sn 158°)", "Cl3": "1 Ga at 2.20 Å and 1 Sn at 2.87 Å (Ga–Cl–Sn 132°)"}, "lowest_mixture_of_other_formulas": [{"formula": "Ga2SnCl8", "space_group": "C2/c", "share_of_atoms": 0.786, "formation_energy_eV_per_atom": -1.352, "structure_is_from": "Alexandria"}, {"formula": "SnBr2", "space_group": "Pnma", "share_of_atoms": 0.214, "formation_energy_eV_per_atom": -0.832, "structure_is_from": "the Materials Project"}], "energy_above_that_mixture_meV_per_atom": 32}, "structure": {"cell": {"a": 11.614, "b": 9.043, "c": 9.533, "beta": 114.28}, "sites": [["Ga", "4i", 0.1396, 0, 0.3381], ["Sn", "4i", 0.438, 0, 0.7636], ["Br", "4i", 0.3316, 0, 0.9695], ["Cl", "4i", 0.1588, 0, 0.5761], ["Cl", "4i", 0.3315, 0, 0.3547], ["Cl", "8j", 0.0245, 0.1862, 0.2056]], "relaxed_in": "r²SCAN+rVV10", "before_relaxation": {"source": "a calculated one from the Alexandria database", "space_group": "C2/m", "cell": {"a": 12.361, "b": 9.238, "c": 10.085, "beta": 117.12}, "sites": [["Ga", "4i", 0.1493, 0, 0.3372], ["Sn", "4i", 0.4333, 0, 0.7686], ["Br", "4i", 0.3365, 0, 0.9633], ["Cl", "4i", 0.1656, 0, 0.5653], ["Cl", "4i", 0.3328, 0, 0.3593], ["Cl", "8j", 0.0355, 0.1859, 0.2087]]}}, "notes_on_the_results": {"notes": ["Through its 4 Cl, Ga shares corners with 4 Sn. Through its 2 Br and 4 Cl, Sn shares an edge with 1 Sn, and corners with 4 Ga.", "The strongest bonds, judged by their lengths, form layers, and the shortest contact between those is Sn–Cl at 3.30 Å.", "The formation energy is relative to α-Ga, grey Sn, solid Br₂ and Cl₂ molecules.", "No moments survive from a start with parallel spins.", "The band gap is indirect, from the zone-boundary point k = (0.5, 0.5, −0.5) to a point near k = (0.02, 0.56, −0.5). At their nearest, the two edges' k-points lie 0.29 Å⁻¹ apart. The least direct gap lies at a point near k = (0.24, 0.52, −0.51). Here k is in the reciprocal axes of the conventional cell."]}, "run_times": {"relaxation_and_ground_state": ["The learned potential PET-MAD, first guess at the structure, which DFT may not use (14 atoms): 12 s on 4 vCPUs (Intel Xeon).", "r²SCAN+rVV10 single point, 2 runs (14 atoms): 7 s (16 k-points) and 16 s (18 k-points, spin-polarised) on 4 vCPUs (AMD EPYC).", "r²SCAN+rVV10 relaxation, 2 runs (14 atoms): 10 s (100 k-points, 2 steps) and 14 s (18 k-points, 8 steps) on 16 vCPUs (AMD EPYC).", "r²SCAN+rVV10 single point with band energies, 3 runs (14 atoms, 18 k-points): from 8 s (bands at 80 k-points) to 23 s (bands at 53 k-points) on 16 vCPUs, summing to 48 s.", "r²SCAN+rVV10 single point with band energies (14 atoms, 18 k-points, bands at 15 k-points): 8 s on 4 vCPUs (AMD EPYC).", "r²SCAN+rVV10+SOC single point with band energies (14 atoms, 16 k-points, bands at 14 k-points): 20 s on 16 vCPUs (Intel Xeon).", "Together these used 27 vCPU-minutes."]}}